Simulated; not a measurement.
{"formula": "Zr3Rh2PdZnAl2", "space_group": "Amm2", "property": "electric field gradients and quadrupole couplings", "method": {"name": "r²SCAN", "program": "our DFT code", "known_error": "In our tests on 74 crystals, 83 quadrupole couplings of various elements lay typically 10% from the measured ones, and within 25% four times in five, though small ones can be far off."}, "notes": ["The gradients are for atoms at rest. Vzz is the tensor's principal value of largest size. A coupling is the size of eQVzz/h, for the isotope's tabulated quadrupole moment Q (Stone, IAEA, INDC(NDS)-0833, 2021). A site's number counts its element's sites in the structure's order.", "The gradient at Pd is what is left of large parts that cancel. In our repeats of gradients over 0.3 × 10²¹ V/m² that passed our other checks, our DFT code's and VASP's sizes differed by over a quarter at 3 of 36 sites of Pd and 12 of 55 of Pt."], "caution": "Some of these results are doubtful; see the notes after them.", "values": {"sites": {"Zr1": {"Vzz_1e21_V_per_m2": 4.49, "asymmetry": 0.5, "isotope": "91Zr", "quadrupole_coupling_size_MHz": 19.1, "highest_NQR_line_MHz": 5.49}, "Zr2": {"Vzz_1e21_V_per_m2": 4.14, "asymmetry": 0.01, "isotope": "91Zr", "quadrupole_coupling_size_MHz": 17.6, "highest_NQR_line_MHz": 5.28}, "Rh": {"Vzz_1e21_V_per_m2": 16.3, "asymmetry": 0.15}, "Pd": {"Vzz_1e21_V_per_m2": 6.47, "asymmetry": 0.48, "isotope": "105Pd", "quadrupole_coupling_size_MHz": 103, "highest_NQR_line_MHz": 29.8}, "Zn": {"Vzz_1e21_V_per_m2": 2.31, "asymmetry": 0.3, "isotope": "67Zn", "quadrupole_coupling_size_MHz": 6.83, "highest_NQR_line_MHz": 2.01}, "Al": {"Vzz_1e21_V_per_m2": 1.02, "asymmetry": 0.46, "Vzz_axis": "along a", "isotope": "27Al", "quadrupole_coupling_size_MHz": 3.63, "highest_NQR_line_MHz": 1.05}}}, "structure": {"cell": {"a": 3.43, "b": 12.399, "c": 7.259}, "sites": [["Zr", "2a", 0, 0, 0], ["Zr", "4d", 0, 0.2015, 0.3811], ["Rh", "4e", 0.5, 0.1705, 0.0828], ["Pd", "2a", 0, 0, 0.5871], ["Zn", "2b", 0.5, 0, 0.3179], ["Al", "4e", 0.5, 0.1283, 0.7195]], "relaxed_in": "r²SCAN", "starting_structure": "a calculated one from the Open Quantum Materials Database"}, "ground_state": {"method": "r²SCAN", "program": "our DFT code", "energy_above_hull_meV_per_atom": 1, "magnetic_order": "none"}, "notes_on_the_results": {"notes": ["By Löwdin's projections, Al's p orbital along the axis of Vzz holds 0.78 electrons, and the two across it 0.86 each on average. These counts move charge from anions to cations, so they compare only between sites with like neighbours, and to about 0.03 electron. In our tests an imbalance of under 0.2 electron followed the gradient poorly.", "At Zr1, Zr2, Rh, Pd and Zn, a coarser mesh of k-points may change the gradient by up to a quarter, or by 0.04 × 10²¹ V/m² where it is small."]}, "run_times": {"this_property": ["Our DFT code, r²SCAN single point with electric field gradients, 2 runs (9 atoms): 21 s (1,248 k-points) and 43 s (2,880 k-points) on 16 vCPUs (AMD EPYC).", "Our DFT code, r²SCAN single point (9 atoms, 576 k-points): 47 s on 4 vCPUs (AMD EPYC).", "Together these used 20 vCPU-minutes."]}}